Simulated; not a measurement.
{"material": "amorphous SiO₂/largely crystalline HfO₂ with an oxide layer of 50% Sr and 50% Ti", "family": "dipole layers between amorphous silica and largely crystalline hafnia", "design": {"dopant": "Sr", "codopant": "Ti", "share": 50}, "added_cations_1e14_per_cm2": {"Sr": 3.63, "Ti": 3.63}, "method": "Learned potentials made this structure. NEP89 quenched the two films, and PET-MAD relaxed them, and then, with every mass set to 25 u, melted the middle of the stack at 5000 K, held it at 3200 K for 4.5 ps, cooled it to 1400 K in 9 ps and then to 100 K, and relaxed it. r²SCAN at 500 eV (PAW, Γ point, dipole correction) then relaxed it for up to 12 steps, towards 0.12 eV/Å. Atoms tagged 0 stayed where the potentials put them, and those tagged 2 moved as one body. The undoped stacks' and crystalline oxides' values were calculated beforehand in the DFT code, with the same PAW files. A threshold shift is the vacuum step of a blank, which is the same stack with a layer of HfO₂, less this stack's.", "check_against_measurements": "This method missed its check: for six elements, differences between mean shifts were 0.32 V off, where 0.25 was allowed and predicting no change gives 0.44. That supports a large change's direction, and not its size. The other quantities are unchecked. Measured with Sr alone, in other stacks: the most negative of five caps of unknown dose (Kirsch et al., Applied Physics Letters, 2008), whose shifts were 0.25 to 0.6 V in size (Sivasubramani et al., VLSI Symposium 2007). Measured with Ti alone, in other stacks: about +0.25 V for 1 nm of its oxide (Maeng et al., Applied Physics Letters 96, 082905, 2010).", "limits": "There is no silicon channel, gate metal or fixed charge, and the layer was put at the interface by hand. The potentials have no explicit long-range electrostatics. PET-MAD's energies favour large dipoles more than r²SCAN's do, so it probably exaggerates differences between layers. The slab's free faces can set its gap. The melt's height is fixed by an assumed volume for each oxide, which the added thickness mostly repeats.", "note": "This is one small glass. Its step scatters from glass to glass by 0.6 to 1.2 V, depending on the layer, so only the mean of many is a prediction. A state's shares are as the DFT code divides it among the atoms, and another division would give other shares.", "zero_of_the_shifts": "The blank only adds HfO₂ to HfO₂, which should shift nothing, yet its vacuum step lies 0.26 ± 0.05 V from that of the stack with no layer, for an unknown cause. So the zero of these shifts is unsure by about that much, and those from the blank were mostly more negative than the measured ones.", "threshold_shift_of_all_cells_V": {"mean": -0.597, "standard_error": 0.075, "cells": 128, "mean_from_the_stack_with_no_layer": -0.332}, "r2SCAN": {"vacuum_step_hafnia_less_silica_eV": -0.486, "slab_gap_eV": 3.049, "highest_filled_state_shares": {"Si": 0.0, "O": 0.95, "Hf": 0.05, "Ti": 0.0, "Sr": 0.0}, "lowest_empty_state_shares": {"Si": 0.01, "O": 0.2, "Hf": 0.01, "Ti": 0.78, "Sr": 0.0}, "threshold_shift_V": -1.346, "largest_force_left_eV_per_angstrom": 0.071, "dopants": {"Sr": {"effective_coordination_number": 5.41, "oxygen_bond_angstrom": 2.546, "share_of_its_oxygens_on_Si": 0.56, "share_of_its_oxygens_on_Hf": 0.38}, "Ti": {"effective_coordination_number": 3.88, "oxygen_bond_angstrom": 1.82, "share_of_its_oxygens_on_Si": 0.36, "share_of_its_oxygens_on_Hf": 0.43}}, "Si_O_Si_bridges": 42, "oxygens_on_one_Si": 12, "O_O_bonds": 0}, "structure_from_the_learned_potentials": {"cell_angstrom": [10.5, 10.5, 29.0], "elements": "Si O O O O Si O Si O O O O O O O O Si O O O O Si Si O Si Si Si Si O O O O O O O O O Si O O O Si Si O O O Si O Si Si Si Si O O Si O O O O O O O Si Si O O Si Si O Si O O Hf O O O Hf O O Hf O Hf Hf Hf O O O Hf Hf Hf O O O O O O O O O O O Hf O Hf Hf O O O Hf Hf O Hf O Hf O O O O O Hf Hf O O O O O Hf O O O O Hf Hf O Hf O O O O O O O Hf Hf Ti Ti Ti O Sr Sr O O Sr O O O O O O O Sr O O Ti", "tags": "11111001100110100000000001110111011111111100100110011011011010110000000121211111112121121212121212212222112111111121222221222111221221112222122211111111111111111111", "positions_angstrom": [[1.261, 9.561, 11.25], [5.916, 4.026, 11.452], [7.456, 2.978, 16.154], [1.16, 8.07, 10.639], [4.217, 0.012, 10.485], [8.188, 0.898, 6.794], [1.486, 5.811, 5.146], [4.126, 9.833, 11.967], [0.207, 5.947, 11.829], [5.612, 6.841, 7.142], [10.018, 4.666, 8.405], [7.989, 3.227, 9.877], [9.614, 9.604, 17.011], [2.063, 1.444, 7.766], [8.719, 9.167, 10.393], [3.98, 1.221, 5.817], [5.26, 0.381, 6.388], [0.76, 6.857, 7.461], [5.217, 0.581, 7.988], [10.128, 4.132, 5.898], [8.543, 2.496, 7.121], [6.962, 6.324, 7.941], [1.515, 7.2, 6.055], [6.756, 0.891, 5.982], [4.861, 9.972, 9.096], [1.456, 6.543, 11.002], [9.271, 2.342, 10.437], [6.842, 4.382, 15.58], [9.312, 0.175, 5.82], [4.205, 9.787, 15.99], [8.201, 5.315, 11.468], [2.696, 6.438, 12.027], [3.102, 7.544, 6.268], [10.461, 9.953, 12.092], [4.646, 8.27, 11.882], [2.499, 9.703, 12.271], [6.259, 9.383, 9.663], [9.584, 4.792, 12.19], [1.589, 0.001, 9.991], [10.292, 1.691, 9.31], [6.607, 5.483, 9.313], [5.407, 4.318, 12.988], [1.259, 4.335, 5.859], [4.125, 8.691, 8.403], [1.682, 5.671, 9.685], [7.865, 5.227, 7.075], [2.407, 1.551, 6.135], [7.991, 9.668, 13.008], [0.168, 8.531, 16.495], [0.943, 5.465, 8.282], [9.067, 4.085, 7.154], [7.74, 9.159, 9.106], [8.611, 1.149, 11.323], [0.387, 9.993, 7.685], [8.862, 10.085, 11.752], [1.425, 3.65, 14.342], [1.448, 0.438, 5.439], [7.742, 5.627, 16.116], [4.893, 5.858, 13.056], [7.754, 7.709, 8.373], [10.016, 3.377, 11.48], [8.077, 10.421, 8.14], [7.154, 4.505, 10.497], [3.969, 7.155, 12.834], [0.643, 8.482, 5.502], [5.111, 9.277, 6.063], [0.287, 9.986, 6.061], [4.492, 8.036, 6.946], [2.027, 2.975, 5.402], [0.948, 0.635, 8.686], [1.867, 4.512, 7.362], [3.183, 7.858, 14.088], [8.511, 9.707, 22.316], [6.273, 4.358, 18.228], [4.63, 9.7, 23.802], [8.774, 2.746, 20.202], [10.236, 0.941, 19.686], [1.149, 1.063, 18.122], [6.059, 2.638, 20.04], [2.14, 6.236, 18.485], [8.352, 7.885, 18.401], [4.855, 7.864, 19.65], [0.676, 0.946, 23.413], [2.379, 9.865, 18.374], [7.396, 0.958, 22.033], [8.762, 6.127, 20.154], [10.273, 7.654, 15.22], [5.927, 0.953, 23.426], [7.443, 6.073, 18.389], [3.268, 6.191, 22.322], [3.603, 9.692, 20.157], [1.821, 9.693, 23.84], [6.082, 6.202, 19.99], [4.63, 6.195, 23.804], [3.49, 6.181, 20.15], [1.822, 6.19, 23.841], [0.824, 2.69, 20.019], [7.075, 6.207, 23.854], [1.825, 2.692, 23.84], [3.603, 4.538, 18.29], [4.68, 4.451, 21.839], [0.678, 7.944, 23.417], [4.676, 0.948, 21.841], [0.677, 4.443, 23.416], [2.288, 2.669, 18.577], [3.514, 2.799, 20.187], [4.633, 2.703, 23.796], [6.101, 9.48, 19.47], [7.49, 2.717, 18.517], [9.959, 7.923, 19.672], [8.854, 4.418, 18.211], [5.09, 0.8, 19.695], [1.061, 4.36, 18.112], [10.169, 4.431, 19.748], [9.923, 0.958, 21.829], [3.635, 0.98, 18.325], [9.927, 7.952, 21.834], [4.68, 7.943, 21.844], [9.88, 9.707, 23.787], [5.927, 4.453, 23.428], [8.513, 6.207, 22.322], [6.959, 9.509, 16.313], [7.398, 7.955, 22.036], [7.076, 2.704, 23.848], [7.073, 9.704, 23.846], [3.268, 7.982, 18.272], [4.997, 4.42, 19.824], [6.434, 1.03, 18.126], [2.149, 0.943, 22.025], [9.881, 6.201, 23.795], [8.933, 1.23, 18.183], [8.511, 2.708, 22.318], [3.266, 9.694, 22.323], [8.848, 9.786, 20.098], [7.844, 9.927, 18.105], [0.554, 7.558, 17.82], [9.925, 4.455, 21.833], [2.154, 7.942, 22.032], [7.398, 4.46, 22.038], [2.15, 4.443, 22.027], [0.76, 6.243, 19.939], [9.884, 2.703, 23.789], [5.929, 7.95, 23.431], [3.266, 2.695, 22.318], [2.92, 9.68, 14.801], [5.518, 8.385, 16.246], [3.686, 4.595, 16.477], [2.225, 0.844, 14.474], [9.884, 3.877, 16.012], [1.29, 6.136, 14.219], [1.664, 9.281, 16.267], [3.024, 2.885, 16.327], [6.66, 0.629, 14.472], [4.251, 3.291, 13.509], [6.752, 4.177, 13.919], [5.282, 4.8, 15.792], [5.773, 7.28, 17.746], [2.523, 5.924, 16.344], [0.852, 9.575, 19.67], [5.827, 7.668, 14.752], [8.102, 7.295, 14.132], [9.501, 4.935, 13.774], [4.64, 0.025, 13.301], [2.753, 2.571, 14.467]]}, "structure_after_r2SCAN": {"cell_angstrom": [10.5, 10.5, 29.0], "elements": "Si O O O O Si O Si O O O O O O O O Si O O O O Si Si O Si Si Si Si O O O O O O O O O Si O O O Si Si O O O Si O Si Si Si Si O O Si O O O O O O O Si Si O O Si Si O Si O O Hf O O O Hf O O Hf O Hf Hf Hf O O O Hf Hf Hf O O O O O O O O O O O Hf O Hf Hf O O O Hf Hf O Hf O Hf O O O O O Hf Hf O O O O O Hf O O O O Hf Hf O Hf O O O O O O O Hf Hf Ti Ti Ti O Sr Sr O O Sr O O O O O O O Sr O O Ti", "tags": "11111001100110100000000001110111011111111100100110011011011010110000000121211111112121121212121212212222112111111121222221222111221221112222122211111111111111111111", "positions_angstrom": [[1.274, 9.502, 11.206], [5.969, 3.893, 11.319], [7.741, 2.73, 15.865], [1.119, 8.028, 10.562], [4.228, -0.018, 10.491], [8.188, 0.898, 6.794], [1.486, 5.811, 5.146], [4.166, 9.673, 11.9], [0.231, 5.912, 11.799], [5.612, 6.841, 7.142], [10.018, 4.666, 8.405], [8.043, 3.194, 9.786], [10.003, 9.34, 16.863], [2.063, 1.444, 7.766], [8.72, 9.156, 10.397], [3.98, 1.221, 5.817], [5.26, 0.381, 6.388], [0.76, 6.857, 7.461], [5.217, 0.581, 7.988], [10.128, 4.132, 5.898], [8.543, 2.496, 7.121], [6.962, 6.324, 7.941], [1.515, 7.2, 6.055], [6.756, 0.891, 5.982], [4.861, 9.972, 9.096], [1.461, 6.522, 10.963], [9.3, 2.315, 10.388], [7.159, 4.178, 15.364], [9.312, 0.175, 5.82], [4.602, 9.604, 15.83], [8.252, 5.228, 11.434], [2.738, 6.395, 11.928], [3.102, 7.544, 6.268], [10.499, 9.926, 12.069], [4.74, 8.133, 11.752], [2.55, 9.505, 12.183], [6.263, 9.388, 9.652], [9.644, 4.716, 12.146], [1.6, -0.012, 9.98], [10.3, 1.68, 9.252], [6.637, 5.474, 9.306], [5.541, 4.146, 12.876], [1.259, 4.335, 5.859], [4.125, 8.691, 8.403], [1.706, 5.635, 9.663], [7.865, 5.227, 7.075], [2.407, 1.551, 6.135], [8.045, 9.691, 13.03], [0.572, 8.292, 16.338], [0.943, 5.465, 8.282], [9.067, 4.085, 7.154], [7.748, 9.157, 9.11], [8.651, 1.133, 11.283], [0.387, 9.993, 7.685], [8.894, 10.081, 11.752], [1.628, 3.368, 14.189], [1.448, 0.438, 5.439], [8.054, 5.394, 15.956], [4.901, 5.642, 12.935], [7.754, 7.709, 8.373], [10.092, 3.336, 11.389], [8.077, 10.421, 8.14], [7.211, 4.452, 10.435], [4.079, 6.998, 12.703], [0.643, 8.482, 5.502], [5.111, 9.277, 6.063], [0.287, 9.986, 6.061], [4.492, 8.036, 6.946], [2.027, 2.975, 5.402], [0.948, 0.635, 8.686], [1.867, 4.512, 7.362], [3.387, 7.694, 14.002], [8.915, 9.4, 22.088], [6.655, 4.059, 18.033], [5.034, 9.393, 23.575], [9.162, 2.435, 19.974], [10.6, 0.654, 19.455], [1.527, 0.763, 17.932], [6.448, 2.317, 19.816], [2.528, 5.946, 18.263], [8.726, 7.581, 18.187], [5.252, 7.551, 19.444], [1.08, 0.639, 23.186], [2.761, 9.574, 18.213], [7.8, 0.651, 21.805], [9.161, 5.812, 19.92], [10.664, 7.52, 15.012], [6.332, 0.646, 23.199], [7.826, 5.768, 18.182], [3.672, 5.884, 22.094], [4.005, 9.388, 19.944], [2.225, 9.386, 23.613], [6.477, 5.897, 19.797], [5.034, 5.888, 23.576], [3.888, 5.872, 19.909], [2.227, 5.884, 23.613], [1.207, 2.397, 19.806], [7.48, 5.9, 23.627], [2.229, 2.385, 23.612], [3.977, 4.235, 18.036], [5.084, 4.144, 21.611], [1.082, 7.637, 23.19], [5.08, 0.641, 21.614], [1.081, 4.137, 23.189], [2.659, 2.373, 18.37], [3.91, 2.509, 19.957], [5.037, 2.396, 23.568], [6.484, 9.19, 19.235], [7.853, 2.418, 18.316], [10.34, 7.622, 19.453], [9.228, 4.09, 17.98], [5.47, 0.505, 19.467], [1.442, 4.066, 17.897], [10.555, 4.137, 19.518], [10.327, 0.651, 21.602], [4.014, 0.691, 18.114], [10.332, 7.645, 21.606], [5.084, 7.636, 21.616], [10.284, 9.4, 23.56], [6.331, 4.146, 23.201], [8.918, 5.9, 22.094], [7.322, 9.079, 16.106], [7.802, 7.648, 21.809], [7.48, 2.398, 23.621], [7.477, 9.398, 23.618], [3.677, 7.695, 18.032], [5.37, 4.127, 19.593], [6.794, 0.73, 17.834], [2.554, 0.636, 21.798], [10.286, 5.894, 23.567], [9.297, 0.96, 17.936], [8.916, 2.401, 22.09], [3.67, 9.387, 22.096], [9.219, 9.498, 19.856], [8.215, 9.621, 17.892], [0.93, 7.256, 17.604], [10.329, 4.148, 21.605], [2.558, 7.635, 21.804], [7.802, 4.153, 21.81], [2.554, 4.136, 21.799], [1.154, 5.95, 19.716], [10.288, 2.396, 23.562], [6.333, 7.644, 23.203], [3.67, 2.388, 22.091], [3.243, 9.49, 14.693], [5.777, 8.068, 16.119], [3.967, 4.278, 16.223], [2.335, 0.566, 14.386], [10.176, 3.412, 15.808], [1.508, 5.846, 14.109], [2.057, 9.041, 16.181], [3.311, 2.544, 16.112], [6.662, 0.489, 14.655], [4.459, 3.062, 13.436], [6.943, 4.047, 13.714], [5.604, 4.535, 15.686], [6.139, 6.955, 17.574], [2.854, 5.652, 16.126], [1.225, 9.266, 19.478], [6.03, 7.322, 14.632], [8.386, 7.356, 14.21], [9.671, 4.748, 13.731], [4.681, -0.182, 13.263], [2.935, 2.256, 14.289]]}, "run_times": ["melt and quench of 2 cells with the learned potential PET-MAD, 64 runs (164 atoms): 2,207 to 5,026 s each on 4 vCPUs (AMD EPYC, Intel Xeon).", "r²SCAN relaxation, 128 runs (164 atoms): 118 to 1,129 s each on 16 vCPUs (AMD EPYC, Intel Xeon).", "HSE06 single point, 4 runs (164 atoms): 443 to 894 s each on 16 vCPUs (AMD EPYC, Intel Xeon)."]}